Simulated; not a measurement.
{"formula": "Ag5(PO4)Se", "space_group": "P4/nmm", "property": "point defect", "of": {"defect": "Ag vacancy", "site": ["Ag", "2c", 0.25, 0.25, 0.0308]}, "method": {"name": "HSE06 supercell at one k-point, with the atoms held where r²SCAN left them after a search in PBEsol, and corrected for its size", "program": "VASP 6.6.1, with our DFT code for the band gap and the permittivities, and pydefect 0.10.1 for the correction"}, "notes": ["A shallow level's depth isn't the hybrid's own, since the model takes its mass and permittivity from the study in r²SCAN.", "The remaining notes are on the crystal's structure and ground state.", "r²SCAN puts Cu's and Ag's filled d levels too high, so such a compound's gap is typically 0.8 to 1.5 eV too narrow, and can close."], "caution": "Some of these results are doubtful; see the notes after them.", "structure": {"origin_choice": 2, "cell": {"a": 6.872, "c": 7.29}, "sites": [["Ag", "2c", 0.25, 0.25, 0.0308], ["Ag", "8j", 0.032, 0.032, 0.3053], ["P", "2a", 0.75, 0.25, 0], ["O", "8i", 0.25, 0.5656, 0.8775], ["Se", "2c", 0.25, 0.25, 0.5082]], "relaxed_in": "r²SCAN", "starting_structure": "a calculated one from the Materials Project"}, "values": {"host_band_gap_eV": 1.35, "stable_charges": [0, -1], "transition_levels": [{"charges": "0/-1", "above_valence_band_eV": 0.06, "below_conduction_band_eV": 1.29, "kind": "shallow acceptor"}]}, "ground_state": {"method": "r²SCAN", "program": "our DFT code", "energy_above_hull_meV_per_atom": 0, "magnetic_order": "none"}, "notes_on_the_results": {"notes": ["Charges from +1 to −1 were calculated, in a supercell of 66 atoms whose images lie 9.7 Å apart. There, at one mean-value k-point, away from Γ, VASP relaxed ten defect structures with PBEsol, and then, with r²SCAN, the best at each charge that the defect held. A relaxation stops, often at its first step in the second functional, once it is predicted to gain under 4 meV more in the first or 8 meV in the second, and that gain is counted. One that runs out of steps may have up to 50 meV left. The size correction (after Kumagai and Oba) uses a static permittivity of 10.4 to 15.1 by axis. Of two sites it is on the one that is lowest at a charge of −1, by 0.00 eV in PBEsol. Its other charges were started only there, and on another site its levels may differ.", "VASP then ran HSE06 on two of the defect's structures and on the perfect cell, with the atoms held. Those are the states that were stable in r²SCAN or might become so, and the hybrid hasn't tested any other charge. The valence-band top is the perfect cell's highest level, moved by r²SCAN's step from its k-point to the true top, and the gap of 1.4 eV is HSE06's by our DFT code.", "As the Fermi level rises through the gap, the defect's charge goes from 0 to −1. (0/−1) is shallow: no deeper state of its hole was found, and a hydrogen-like model with a calculated band mass of 0.81 free-electron masses binds it by roughly 0.062 eV. No positive state was found to be stable in the gap.", "Counting from the valence-band top, the study from r²SCAN's energies, in the same gap, has (0/−1) shallow, about 0.062 eV from the valence-band top by a hydrogen-like model.", "At a charge of −1, its 4 nearest O (at first 2.44 Å away) move about 0.1 Å outwards, and its 4 nearest Ag (at first 2.91 Å away) move about 0.05 Å inwards.", "In HSE06 some of the charge is in a band at a charge of 0, so that state is left out.", "These further numbers aren't settled. A state at a charge of 0 isn't counted, since some of the charge is in a band. If it is counted, then by HSE06's own states, at 0 and −1, (0/−1) lies 0.11 eV above the valence-band top. The energy of so spread a hole depends on the cell. At its one k-point, the perfect crystal's highest filled level lies 0.14 eV below the valence-band top, and the hole gains up to 0.13 eV by exchange with itself."], "on_the_method": {"known_error": "This sort of defect wasn't checked systematically, but donors' levels deeper than 0.1 eV were 0.3 eV from measured ones on average, and anion vacancies' 0.5 eV."}}, "run_times": {"this_property": ["Our DFT code, r²SCAN single point (22 atoms, 36 k-points): 24 s on 4 vCPUs (Intel Xeon).", "Our DFT code, HSE06 single point with band energies (22 atoms, 54 k-points, bands at 1 k-point): 3.4 min on 16 vCPUs (Intel Xeon).", "Our DFT code, r²SCAN single point with band energies (22 atoms, 54 k-points, bands at 4 k-points): 37 s on 4 vCPUs (Intel Xeon).", "Our DFT code, r²SCAN DFPT Γ-point phonons, permittivity and Born charges with their ground state (22 atoms, 5×5×5 k-mesh, 8×8×8 k-mesh for the density and further k-points of its own for the field's response): 18 s on one H100 GPU.", "pydefect, finite-size charge corrections, 10 runs: 2 s each on 4 vCPUs, summing to 20 s.", "Its runs, timed or not, include those on the perfect crystal, and the semilocal search for the defect's structures."]}}